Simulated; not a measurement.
{"formula": "Ag15P4S16Cl3", "space_group": "I-43d", "property": "elastic stiffness", "method": {"name": "r²SCAN, from the stresses under small strains with the atoms relaxed, at 0 K", "program": "dft", "known_error": "In our tests of r²SCAN on semiconductors and insulators without moments, the bulk modulus was typically 6% from the measured one (167 crystals), and the shear modulus 4%, mostly too high (57)."}, "notes": ["The remaining notes are on the crystal's structure and ground state.", "r²SCAN puts Cu's and Ag's filled d levels too high, so such a compound's gap is typically 0.6 to 1.1 eV too narrow, and can close."], "caution": "Some of these results are doubtful; see the notes after them.", "values": {"bulk_modulus_GPa": null, "shear_modulus_GPa": null, "young_modulus_GPa": null, "poisson_ratio": null, "elastically_stable": null, "elastic_constants_GPa": null, "density_g_per_cm3": 4.73}, "structure": {"cell": {"a": 14.917}, "sites": [["Ag", "12a", 0.375, 0, 0.25], ["Ag", "48e", 0.033, 0.3774, 0.1611], ["P", "16c", 0.2002, 0.2002, 0.2002], ["S", "16c", 0.0289, 0.0289, 0.0289], ["S", "48e", 0.0224, 0.1033, 0.656], ["Cl", "12b", 0.875, 0, 0.25]], "relaxed_in": "r²SCAN", "starting_structure": "a measured one from the Crystallography Open Database"}, "ground_state": {"method": "r²SCAN", "program": "dft", "energy_above_hull_meV_per_atom": 3, "magnetic_order": "none"}, "notes_on_the_results": {"notes": ["A strain of about 1% moves atoms by up to 0.45 Å, too far for the stresses to be taken as linear in it, so there are no reliable elastic constants. The crystal is very soft along that motion, or unstable. Atoms of the site Ag2, counting that element's sites in the structure's order, move furthest, one of them roughly along a, under the strain ε₃ = −1%, ε₆ = +1.5%.", "A linear fit to the stresses all the same gives, in GPa, C₁₁ = 45.1, C₁₂ = 33.7, C₄₄ = 1.6 (atoms relaxed under strains of about 1%). Hill's mean of those gives a bulk modulus of 37.5 GPa and a shear modulus of 2.8 GPa. These numbers may be far off, and don't count as results."]}, "run_times": {"this_property": ["r²SCAN relaxation in a fixed cell for the elastic constants, 2 runs (76 atoms, 3×3×3 k-mesh): 6.4 min (8 steps) and 8.5 min (9 steps) on 16 vCPUs (Intel Xeon)."]}}